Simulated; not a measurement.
{"formula": "In3AsP2", "space_group": "Cc", "property": "surface energy and band edges", "of": {"face": "(0 0 1)", "terminations": ["2 In (out of 3 In), with AsP2 at 0.85 Å beneath it as cut", "In (out of 3 In), with AsP2 at 2.55 Å, 3 In at 3.41 Å and AsP2 at 5.99 Å beneath it as cut"]}, "method": {"name": "r²SCAN+rVV10 on a slab", "program": "dft"}, "notes": ["The cut shares one plane's atoms unevenly between the two sides, and a face that ends in a whole plane can have very different values.", "The cut breaks 6.5 In–P (2.55 to 2.56 Å) and 4.3 In–As (2.62 Å) bonds per nm², for the two new faces together.", "The slab's two sides differ, so its energy and stress are their means, and any pair of numbers is in the order of the terminations.", "The slab is bare and stoichiometric. A learned potential (PET-OMat) chose its cut."], "caution": "Some of these results are doubtful; see the notes after them.", "structure": {"cell": {"a": 7.286, "b": 12.624, "c": 7.284, "beta": 109.45}, "sites": [["In", "4a", 0, 0.083, 0], ["In", "4a", 0.0097, 0.2459, 0.5008], ["In", "4a", 0.0118, 0.4124, 0.0086], ["As", "4a", 0.3821, 0.0842, 0.1275], ["P", "4a", 0.3819, 0.2517, 0.6285], ["P", "4a", 0.3825, 0.417, 0.1282]], "relaxed_in": "r²SCAN+rVV10", "starting_structure": "a calculated one from the Alexandria database", "slab": {"atoms": 36, "thickness_A": 20.6, "surface_cell": {"a": 7.29, "b": 7.29, "gamma": 60.0}}}, "values": {"mean_surface_energy_J_per_m2": null, "ionisation_energy_eV": null, "electron_affinity_eV": null}, "ground_state": {"method": "r²SCAN+rVV10", "program": "dft", "energy_above_hull_meV_per_atom": 2, "magnetic_order": "none"}, "notes_on_the_results": {"notes": ["As cut, the slab has an electric field inside, from a polar cut or from charge that passes between its sides, and it wasn't relaxed. Another termination of this face needn't have one. Such a field tilts a slab's levels, and makes its energy depend on its thickness. So its figures are unreliable, and none is given as a value.", "The remaining notes are on the crystal's structure and ground state.", "At its size, the gap in r²SCAN+rVV10 is typically 20 to 40% too narrow, by our tests, and can be under half the real one."], "on_the_method": {"known_error": "None applies, since it gives no value."}}, "run_times": {"this_property": ["The learned potential PET-OMat, first guess at the structure, which DFT may not use (12 atoms): 8 s on 4 vCPUs (AMD EPYC).", "The learned potential PET-OMat, screening and relaxations of candidate slabs, 5 runs (at most 128 atoms): from 47 s (1 face) to 4.8 min (15 faces) on 16 vCPUs (AMD EPYC), summing to 9.2 min.", "r²SCAN+rVV10 relaxation in a fixed cell, 4 runs (cell with vacuum): from 29 s (24 atoms, 16 k-points, 4 steps) to 2.8 min (96 atoms, 4 k-points, 4 steps) on 16 vCPUs (AMD EPYC), summing to 5.5 min.", "r²SCAN+rVV10 single point, 25 runs: from 16 s (12 atoms, 112 k-points) to 4.2 min (72 atoms, 32 k-points, cell with vacuum) on 16 vCPUs (AMD EPYC), summing to 33 min.", "r²SCAN+rVV10 single point, 4 runs: from 19 s (12 atoms, 80 k-points) to 83 s (24 atoms, 9 k-points, cell with vacuum) on 4 vCPUs, summing to 2.8 min.", "r²SCAN+rVV10 single point with band energies, 2 runs (cell with vacuum): 64 s (36 atoms, 16 k-points, bands at 20 k-points) and 3.7 min (96 atoms, 9 k-points, bands at 12 k-points) on 16 vCPUs (AMD EPYC).", "r²SCAN+rVV10 single point with band energies, 2 runs (12 atoms, bands at 1 k-point): 16 s (4×4×4 k-mesh) and 18 s (60 k-points) on 4 vCPUs (AMD EPYC).", "HSE06 single point (12 atoms, 60 k-points): 45 s on 16 vCPUs (AMD EPYC).", "HSE06 single point (24 atoms, 9 k-points, cell with vacuum): 5.5 min on 16 vCPUs (AMD EPYC).", "HSE06 single point (60 atoms, 4 k-points, cell with vacuum): 36 min on 32 vCPUs (AMD EPYC).", "Together these used 35 vCPU-hours.", "These runs were for 8 cuts of its faces together."]}}